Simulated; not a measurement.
{"property": "hyperfine couplings of a paramagnetic defect, as ESR and ENDOR would see them", "host": "wurtzite GaN", "formula": "GaN", "defect": "Cd on a site of Ga next to an interstitial F", "symbol": "Cd_Ga–F_i", "charge": -1, "spin_S": "1/2", "method": "Every coupling is calculated by DFT, and not measured, in the plane-wave PAW program VASP 6.6.1 (a patched build), with the tensors as in Szász, Hornos, Marsman and Gali (Phys. Rev. B 88, 075202). Each is under its method's name: the screened hybrid HSE06; DD-PBE0, an unscreened hybrid with a share of 1/ε∞ = 0.184 of exact exchange (with ε∞ from r²SCAN in our DFT code); the meta-GGA r²SCAN; or the GGA PBEsol. With less exact exchange a trapped carrier tends to spread further. The cell has 156 sites, on r²SCAN's lattice from our DFT code, with the Γ point alone, a cutoff of 405 eV and the PAW files Cd_GW, F, Ga_d_GW and N. The starting structure and the spin came from an earlier search over sites, shapes and spins, in r²SCAN and HSE06 in our DFT code. HSE06 relaxed it at that spin, aiming at forces under 0.05 eV/Å. Each method was then made self-consistent at that one structure and spin, from HSE06's orbitals. To show the one k-point's error, which is probably smaller in the hybrids, PBEsol was also run on a 2×2×2 Monkhorst–Pack mesh. The contact term includes VASP's perturbative term for the core's polarisation at F and N, which VASP finds with a GGA's potential in every method. It leaves out the frozen core's polarisation at Cd and Ga. The calculation is scalar-relativistic, with no spin–orbit coupling, and so has no g shift and no orbital term. It has no vibrations either. Nuclear spins, moments and abundances are from EasySpin's table, after Stone (IAEA INDC(NDS)-0658 and 0650).", "lab_check": "For nuclei other than transition-metal guests' own, the method passed its check against 73 measured couplings of 45 centres: HSE06's median error in a coupling's size was 7%, with 65 within 30%. DD-PBE0's was 7%, r²SCAN's 10% and PBEsol's 19%. HSE06's median error in 16 measured quadrupole couplings' sizes was 8%, and 58 of 71 centres had the point group of their source's model. Signs weren't checked, and many of the measured values were read from abstracts or from others' tables. Another 8 measured centres have no finished calculation.", "known_error": "In tests in HSE06 on a few centres, the largest coupling of the atom with the most spin changed by up to 7% in a cell twice as large (5 centres, in SiC, AlN, Si₃N₄ and HfO₂), by up to 3% with a higher cutoff and finer grids (9 centres), and by under 1% when relaxed further (10). In the first two of those tests, weaker couplings changed by up to 11% and 6%. All of those were at the Γ point. For five more centres in smaller cells of InGaZnO₄, In₂O₃ and ZnO, three of them at a mean-value point, the higher cutoff and finer grids changed none by over 4%. In narrower gaps the spin reaches further, and the errors are larger: for Se⁺ in Si, in PBEsol, 512 sites on a mesh changed the nearest Si's coupling by about 20%, and a weaker one by over a factor of two. Each PAW file was tested on a few small radicals or free ions, against all-electron X2C in PySCF in the same functional, with the coupling's operator by our own code. Each isotope below has VASP's error in a for the worst test with s-like spin, and for the worst with pure p or d spin, whose a comes from polarisation alone, where there was such a test. Those errors are percentages of the all-electron HSE06 value, and a positive one lies on the side away from zero. With p or d spin, much of r²SCAN's and PBEsol's difference from HSE06 in a is this error in the core's treatment, so b and the atoms' spins compare the functionals more fairly. The field gradients weren't tested in that way. Quadrupole couplings of B, Zn, Ga, Ge and In may be somewhat off. Searching 61 defects again, with three times the random moves, found a lower state at 7 of their 183 stable charges (4%).", "definitions": "Couplings are for H = S·A·I, with the state's whole spin S, and include the sign of the isotope's magnetic moment. The isotropic part a is the contact term. The axial part b is half of the dipolar principal value of largest size, so an axial tensor has a + 2b along its axis and a − b across it. At g = 2, 28.0 MHz splits a line by 1 mT. Vzz is the electric field gradient's principal value of largest size, and η is |Vxx − Vyy|/|Vzz|. In the methods other than HSE06, b and Vzz are from the principal values whose axes lie nearest to HSE06's. An atom's spin is the net spin, in electrons, of all the space that is nearer to it than to any other atom, so a vacancy's is shared among its neighbours. The parts by angular momentum are those within its PAW sphere, which misses much of a diffuse orbital and can take in some of a neighbour's. Places are in Å from the defect's middle. They and the axes are in the Cartesian frame of the primitive cell below. A small v is a vacancy.", "structure_in_HSE06": {"in_words": "One Cd lies on a 4-fold site of Ga, with 4 N at 2.15 to 2.52 Å and 1 F at 2.37 Å. One F lies between the sites, with 4 Ga at 1.99 to 2.51 Å, 5 N at 2.24 to 2.53 Å and 1 Cd at 2.37 Å. Those two atoms are 2.37 Å apart.", "atoms_as_element_x_y_z_spin": ["Cd -0.79 -0.34 0.81 0.02", "F 0.79 0.34 -0.81 0.04", "Ga 0.90 -1.35 -1.86 -0.01", "Ga -0.71 1.42 -1.76 0.00", "N -2.48 -1.45 0.08 0.02", "N -0.71 -0.44 2.96 0.03", "Ga 2.44 1.39 -1.75 0.00", "N -0.81 1.74 0.15 0.00", "N 1.23 -1.66 0.10 0.75", "N 2.55 1.47 0.24 0.00", "N -0.79 -0.47 -2.48 0.01", "Ga 2.55 -0.40 0.82 -0.01", "N 2.53 -0.44 -2.49 0.00", "Ga 0.87 2.37 0.80 0.00", "N 0.88 2.36 -2.45 0.00"]}, "spin_on_all_atoms_by_element": {"HSE06": {"Cd": 0.02, "F": 0.04, "Ga": -0.01, "N": 0.94}, "DD-PBE0": {"Cd": 0.02, "F": 0.05, "Ga": -0.01, "N": 0.94}, "r²SCAN": {"Cd": 0.02, "F": 0.04, "Ga": -0.01, "N": 0.94}, "PBEsol": {"Cd": 0.03, "F": 0.05, "Ga": 0.01, "N": 0.91}, "PBEsol on the mesh": {"Cd": 0.03, "F": 0.05, "Ga": 0.01, "N": 0.91}}, "isotopes": {"¹⁹F": {"I": "1/2", "γ/2π_MHz/T": 40.078, "natural_abundance_percent": 100.0, "tests_on_radicals": {"with s-like spin": {"all_electron_a_in_HSE06_MHz": 999, "VASP's_error_percent": {"HSE06": -1, "r²SCAN": 7, "PBEsol": 0}}, "with pure p spin": {"all_electron_a_in_HSE06_MHz": 153, "VASP's_error_percent": {"HSE06": 32, "r²SCAN": 205, "PBEsol": 59}}, "VASP's_error_in_b_in_HSE06_percent": 1}}, "¹¹¹Cd": {"I": "1/2", "γ/2π_MHz/T": -9.069, "natural_abundance_percent": 12.8, "tests_on_radicals": {"with s-like spin": {"all_electron_a_in_HSE06_MHz": -3658, "VASP's_error_percent": {"HSE06": -2, "r²SCAN": -4, "PBEsol": 2}}, "VASP's_error_in_b_in_HSE06_percent": 3}}, "⁶⁹Ga": {"I": "3/2", "γ/2π_MHz/T": 10.248, "Q_barn": 0.171, "natural_abundance_percent": 60.108, "tests_on_radicals": {"with s-like spin": {"all_electron_a_in_HSE06_MHz": 1783, "VASP's_error_percent": {"HSE06": -1, "r²SCAN": -3, "PBEsol": 0}}, "with pure p spin": {"all_electron_a_in_HSE06_MHz": -310, "VASP's_error_percent": {"HSE06": 22, "r²SCAN": 31, "PBEsol": 5}}, "VASP's_error_in_b_in_HSE06_percent": -2}}, "¹⁴N": {"I": "1", "γ/2π_MHz/T": 3.078, "Q_barn": 0.02044, "natural_abundance_percent": 99.632, "tests_on_radicals": {"with s-like spin": {"all_electron_a_in_HSE06_MHz": 127, "VASP's_error_percent": {"HSE06": 2, "r²SCAN": 13, "PBEsol": 5}}, "with pure p spin": {"all_electron_a_in_HSE06_MHz": 26.2, "VASP's_error_percent": {"HSE06": 6, "r²SCAN": 67, "PBEsol": 22}}, "VASP's_error_in_b_in_HSE06_percent": 3}}}, "about_the_shells": "No symmetry was imposed on the runs. The approximate point group has those of the crystal's operations that keep the nearby atoms within 0.07 Å (0.2 Å in a flexible network, if its bonds match), and the main spins and their couplings within 15%, in HSE06 or on a mesh if one was run. Spins and tensors are averaged over it, since the supercell and its k-point often have less symmetry than the defect. Where they split like nuclei by more than that, the group found is too low. A shell is the nuclei of one element that lie about as far from the defect's middle and whose principal values match within about 5% of the largest, by symmetry or by chance. Its values are their mean, and its place, neighbours and axis are those of one of them. Only the defect's own atoms, those with the most spin and the most strongly coupled are given, and none that lies nearly as close to the defect's image in the next cell. The values are for one frozen structure, whose spin can be gathered on fewer atoms than ESR finds. A real centre that hops or tunnels between like distortions shows their average, and one on another of the host's sites may differ.", "approximate_point_group": "C1", "shells": [{"nucleus": "¹⁹F", "count": 1, "role": "the defect's own", "place_Å": "0.79 0.34 -0.81", "from_the_nearest_atom_with_the_most_spin_Å": 2.24, "neighbours": "3 Ga at 1.99 to 2.17 Å, 1 N at 2.24 Å and 1 Cd at 2.37 Å", "spin_on_each_atom": {"HSE06": 0.044, "DD-PBE0": 0.046, "r²SCAN": 0.045, "PBEsol": 0.05, "PBEsol on the mesh": 0.052}, "spin_in_its_sphere_in_HSE06": {"s": 0.001, "p": 0.042}, "isotropic_a_MHz": {"HSE06": 98.8, "DD-PBE0": 87.4, "r²SCAN": 95.0, "PBEsol": 48.4, "PBEsol on the mesh": 56.3}, "core's_part_of_a_in_HSE06_MHz": -62.6, "axial_b_MHz": {"HSE06": 95.3, "DD-PBE0": 98.9, "r²SCAN": 98.5, "PBEsol": 101, "PBEsol on the mesh": 104}, "principal_values_in_HSE06_MHz": [289, 4.45, 2.41], "axis_of_b_in_HSE06": "0.06 0.82 -0.57"}, {"nucleus": "¹¹¹Cd", "count": 1, "role": "the defect's own", "place_Å": "-0.79 -0.34 0.81", "from_the_nearest_atom_with_the_most_spin_Å": 2.52, "neighbours": "4 N at 2.15 to 2.52 Å and 1 F at 2.37 Å", "spin_on_each_atom": {"HSE06": 0.024, "DD-PBE0": 0.024, "r²SCAN": 0.023, "PBEsol": 0.027, "PBEsol on the mesh": 0.029}, "spin_in_its_sphere_in_HSE06": {"s": -0.008, "p": 0.011, "d": 0.018, "f": 0.002}, "isotropic_a_MHz": {"HSE06": 198, "DD-PBE0": 197, "r²SCAN": 212, "PBEsol": 137, "PBEsol on the mesh": 136}, "axial_b_MHz": {"HSE06": -21.9, "DD-PBE0": -21.9, "r²SCAN": -21.1, "PBEsol": -20.8, "PBEsol on the mesh": -20.7}, "principal_values_in_HSE06_MHz": [222, 217, 154], "axis_of_b_in_HSE06": "0.81 -0.47 -0.35"}, {"nucleus": "⁶⁹Ga", "count": 1, "place_Å": "0.85 -3.33 0.88", "from_the_nearest_atom_with_the_most_spin_Å": 1.88, "neighbours": "4 N at 1.88 to 1.95 Å", "spin_on_each_atom": {"HSE06": -0.001, "DD-PBE0": 0.001, "r²SCAN": -0.001, "PBEsol": 0.004, "PBEsol on the mesh": 0.004}, "spin_in_its_sphere_in_HSE06": {"s": -0.006, "p": -0.004, "d": 0.013}, "isotropic_a_MHz": {"HSE06": -119, "DD-PBE0": -114, "r²SCAN": -119, "PBEsol": -87.4, "PBEsol on the mesh": -84.9}, "axial_b_MHz": {"HSE06": 6.03, "DD-PBE0": 6.2, "r²SCAN": 5.72, "PBEsol": 5.69, "PBEsol on the mesh": 5.24}, "principal_values_in_HSE06_MHz": [-126, -124, -107], "axis_of_b_in_HSE06": "0.19 0.91 -0.36", "quadrupole_coupling_eQVzz/h_MHz": {"HSE06": 16.8, "DD-PBE0": 16.9, "r²SCAN": 16.6, "PBEsol": 17.0, "PBEsol on the mesh": 16.9}, "η_in_HSE06": 0.44}, {"nucleus": "¹⁴N", "count": 1, "role": "the one with the most spin in HSE06", "place_Å": "1.23 -1.66 0.10", "neighbours": "3 Ga at 1.88 to 2.02 Å and 1 Cd at 2.52 Å", "spin_on_each_atom": {"HSE06": 0.75, "DD-PBE0": 0.723, "r²SCAN": 0.703, "PBEsol": 0.572, "PBEsol on the mesh": 0.581}, "spin_in_its_sphere_in_HSE06": {"s": 0.019, "p": 0.495}, "isotropic_a_MHz": {"HSE06": 25.6, "DD-PBE0": 23.2, "r²SCAN": 48.3, "PBEsol": 17.6, "PBEsol on the mesh": 17.7}, "core's_part_of_a_in_HSE06_MHz": -36.1, "axial_b_MHz": {"HSE06": 35.4, "DD-PBE0": 34.4, "r²SCAN": 34.0, "PBEsol": 26.9, "PBEsol on the mesh": 27.3}, "principal_values_in_HSE06_MHz": [96.3, -9.92, -9.66], "axis_of_b_in_HSE06": "0.75 -0.65 -0.12", "quadrupole_coupling_eQVzz/h_MHz": {"HSE06": 4.66, "DD-PBE0": 4.48, "r²SCAN": 4.22, "PBEsol": 3.25, "PBEsol on the mesh": 3.33}, "η_in_HSE06": 0.17}, {"nucleus": "⁶⁹Ga", "count": 1, "place_Å": "2.55 -0.40 0.82", "from_the_nearest_atom_with_the_most_spin_Å": 1.96, "neighbours": "4 N at 1.94 to 1.96 Å", "spin_on_each_atom": {"HSE06": -0.007, "DD-PBE0": -0.006, "r²SCAN": -0.007, "PBEsol": -0.003, "PBEsol on the mesh": -0.003}, "spin_in_its_sphere_in_HSE06": {"s": -0.005, "p": -0.011, "d": 0.006}, "isotropic_a_MHz": {"HSE06": -88.2, "DD-PBE0": -83.2, "r²SCAN": -85.9, "PBEsol": -70.0, "PBEsol on the mesh": -67.8}, "axial_b_MHz": {"HSE06": -1.9, "DD-PBE0": -1.78, "r²SCAN": -2.28, "PBEsol": -1.82, "PBEsol on the mesh": -1.75}, "principal_values_in_HSE06_MHz": [-92.0, -86.8, -85.8], "axis_of_b_in_HSE06": "0.63 0.50 0.60", "quadrupole_coupling_eQVzz/h_MHz": {"HSE06": 16.5, "DD-PBE0": 16.1, "r²SCAN": 15.7, "PBEsol": 14.5, "PBEsol on the mesh": 14.5}, "η_in_HSE06": 0.82}, {"nucleus": "⁶⁹Ga", "count": 1, "place_Å": "0.90 -1.35 -1.86", "from_the_nearest_atom_with_the_most_spin_Å": 2.02, "neighbours": "4 N at 1.96 to 2.02 Å and 1 F at 1.99 Å", "spin_on_each_atom": {"HSE06": -0.005, "DD-PBE0": -0.004, "r²SCAN": -0.006, "PBEsol": -0.003, "PBEsol on the mesh": -0.003}, "spin_in_its_sphere_in_HSE06": {"s": -0.004, "p": -0.008, "d": 0.003}, "isotropic_a_MHz": {"HSE06": -62.0, "DD-PBE0": -58.8, "r²SCAN": -61.0, "PBEsol": -51.1, "PBEsol on the mesh": -52.4}, "axial_b_MHz": {"HSE06": -1.51, "DD-PBE0": -1.35, "r²SCAN": -1.77, "PBEsol": -1.25, "PBEsol on the mesh": -1.22}, "principal_values_in_HSE06_MHz": [-65.0, -61.1, -59.8], "axis_of_b_in_HSE06": "0.12 0.00 0.99", "quadrupole_coupling_eQVzz/h_MHz": {"HSE06": 18.1, "DD-PBE0": 17.6, "r²SCAN": 16.8, "PBEsol": 15.0, "PBEsol on the mesh": 15.2}, "η_in_HSE06": 0.42}, {"nucleus": "¹⁴N", "count": 1, "place_Å": "2.48 -4.14 0.17", "from_the_nearest_atom_with_the_most_spin_Å": 2.78, "neighbours": "4 Ga at 1.94 to 1.96 Å", "spin_on_each_atom": {"HSE06": 0.084, "DD-PBE0": 0.089, "r²SCAN": 0.094, "PBEsol": 0.102, "PBEsol on the mesh": 0.1}, "spin_in_its_sphere_in_HSE06": {"s": 0.005, "p": 0.061}, "isotropic_a_MHz": {"HSE06": 11.3, "DD-PBE0": 10.6, "r²SCAN": 13.0, "PBEsol": 8.64, "PBEsol on the mesh": 9.49}, "core's_part_of_a_in_HSE06_MHz": -4.51, "axial_b_MHz": {"HSE06": 4.58, "DD-PBE0": 4.83, "r²SCAN": 5.09, "PBEsol": 5.3, "PBEsol on the mesh": 5.16}, "principal_values_in_HSE06_MHz": [20.4, 6.67, 6.66], "axis_of_b_in_HSE06": "-0.55 0.83 0.08", "quadrupole_coupling_eQVzz/h_MHz": {"HSE06": 0.2, "DD-PBE0": 0.21, "r²SCAN": 0.22, "PBEsol": 0.27, "PBEsol on the mesh": 0.23}, "η_in_HSE06": 0.68}, {"nucleus": "⁶⁹Ga", "count": 1, "place_Å": "2.47 -5.97 0.81", "from_the_nearest_atom_with_the_most_spin_Å": 4.54, "neighbours": "4 N at 1.93 to 1.95 Å", "spin_on_each_atom": {"HSE06": 0.006, "DD-PBE0": 0.007, "r²SCAN": 0.007, "PBEsol": 0.008, "PBEsol on the mesh": 0.008}, "spin_in_its_sphere_in_HSE06": {"s": 0.001, "p": 0.006, "d": 0.002}, "isotropic_a_MHz": {"HSE06": 11.5, "DD-PBE0": 11.4, "r²SCAN": 10.7, "PBEsol": 10.6, "PBEsol on the mesh": 9.45}, "axial_b_MHz": {"HSE06": 4.39, "DD-PBE0": 4.7, "r²SCAN": 4.93, "PBEsol": 5.34, "PBEsol on the mesh": 5.57}, "principal_values_in_HSE06_MHz": [20.3, 7.25, 6.92], "axis_of_b_in_HSE06": "0.08 0.93 -0.36", "quadrupole_coupling_eQVzz/h_MHz": {"HSE06": -5.24, "DD-PBE0": -5.22, "r²SCAN": -5.09, "PBEsol": -4.69, "PBEsol on the mesh": -4.83}, "η_in_HSE06": 0.03}], "agreement_between_methods": {"about": "Each is against HSE06. The overlap is 1 − Σ|s − s′|/Σ(|s| + |s′|) over all atoms, and is 1 where their spins are the same. The counts and the mean are over the shells above that have a principal value of 5 MHz or more in HSE06, and the mean is of the changes' sizes, in the principal value whose axis lies nearest to that of HSE06's largest.", "DD-PBE0": {"overlap_of_the_atoms'_spins": 0.97, "shells_with_the_same_sign_of_a": "8 of 8", "same_strongest_shell": true, "mean_change_in_the_largest_principal_value_percent": 3}, "r²SCAN": {"overlap_of_the_atoms'_spins": 0.95, "shells_with_the_same_sign_of_a": "8 of 8", "same_strongest_shell": true, "mean_change_in_the_largest_principal_value_percent": 6}, "PBEsol": {"overlap_of_the_atoms'_spins": 0.83, "shells_with_the_same_sign_of_a": "8 of 8", "same_strongest_shell": true, "mean_change_in_the_largest_principal_value_percent": 17}}, "host_crystal": {"space_group": "P6_3mc", "primitive_cell_Å": ["3.1839 0.0000 0.0000", "-1.5920 2.7574 0.0000", "0.0000 0.0000 5.1846"], "supercell_matrix": [[3, -1, 1], [-2, -3, 2], [1, -2, -2]], "nearest_image_Å": 12.6}, "run_times": ["a rough start in PBEsol or PBEsol+U, an HSE06 relaxation, and the couplings in HSE06 and then in the three other methods, and in PBEsol on a mesh, in VASP (157 atoms): 9,381 s on 32 vCPUs (AMD EPYC)."]}